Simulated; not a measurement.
{"defect": "a vacancy of O", "place": "0.7 Å into the amorphous Al₂O₃ from interface 2, the lower cation-terminated (001) face of InP under Al₂O₃", "stack": "Al₂O₃ on In-terminated InP(001)", "series": ["the O vacancy in a stack of Al₂O₃ on In-terminated InP(001), by its depth at interface 2, the lower cation-terminated (001) face of InP under Al₂O₃"], "model": "The clean cell has 262 atoms and is 11.8 × 11.8 Å in the plane. It repeats 19 Å of InP and 13 Å of amorphous Al₂O₃, with no vacuum. The cell is a periodic stack of 19 Å of InP(001), at its own r²SCAN lattice in the plane, and 13 Å of amorphous Al₂O₃, of about 3.2 g/cm³. The channel's two faces have 34 In–O and 2 In–H bonds. The film has just enough oxygen to close every shell. The learned potentials NEP89 and PET-MAD melted the film and cooled it over about 140 ps, with restraints that kept the faces' chosen bonds, the layers and a small dipole, and kept it from crystallising. It was chosen from several such quenches for a clean gap and a weak field in the channel, in r²SCAN, as Al₂O₃ on cation-terminated In₀.₅Ga₀.₅As(001), whose elements were then changed. r²SCAN made and undid 12 defects in it, to let it settle, and relaxed its atoms and its period. A real interface has many local structures, and this is only one model. The disorder of so small a cell leaves a built-in field of about 0.5 V/nm in the film, in HSE06, which shifts its levels with depth.", "method": "Plane-wave PAW DFT in our DFT code, with waves that fade out about a cutoff of 510 eV and end at 561, the one k-point (¼, ¼, ¼) and 0.01 eV of Gaussian smearing. The meta-GGA r²SCAN and the screened hybrid HSE06 each relaxed all the atoms, at a fixed lattice. The learned potential PET-MAD, which knows no charge, relaxed 54 starts near this site and proposed 19 forms. Rough neutral single points, and then the relaxed states' orbitals, suggested which charges could be stable with the Fermi level between about -1.3 and 2.9 eV on HSE06's scale below. No charge past ±4 was tried, nor past ±2 in a cell that differs from the clean one only by an O atom or an added H. r²SCAN relaxed the likeliest forms, and some that were built by rule, with the charge +2, +1, 0 or −1. In each charge that it held, it also relaxed any new form among the lowest two that another learned potential found from those forms and 32 or more distortions. That search had two rounds, whose starts and forms are counted together, repeats included. The second had more and other distortions, and handed up to twice as many forms to r²SCAN. HSE06 relaxed the lowest of them and further starts, with the charge +2, +1 or 0. Each charge's lowest state was then solved again, in every functional, with a free spin and a search for lower electronic states. A charge counts only if it stays at the defect. Its periodic images are removed by this study's own solution of Komsa and Pasquarello's model, with a Gaussian charge and a fitted dipole between layers of calculated permittivity, lined up at the far atoms. As a check, HSE06 relaxed each state again in a cell of twice the area, without that search. A layer's band edges are calculated apart, in the same functional on a k-mesh, and lined up by the potential at its inner atoms. They are the bulk material's, and lack a thin layer's confinement, though a monolayer's are those of the lone sheet. A crystal's have r²SCAN's shift from spin–orbit coupling, which nothing else has, and a glass's lie in the tails of its bands. No energy has vibrations or temperature.", "known_errors": "Against 10 measured levels of dangling bonds at Si and SiC under SiO₂, HSE06 was 0.58 eV off on average (28% of the gap). That failed our check, as it did no better between like cases than predicting no change. On Si its +1/0 levels were on average 0.31 eV too low (28%), and its 0/−1 levels 0.13 eV too high (12%). On SiC those of a C adatom over a second-layer C, which may not be the measured centre, were 2.01 eV too high (62%). Against 46 measured levels of main-group defects in bulk crystals, placed in the middle of such stacks' channels, HSE06 gave a value for 43, and was 0.13 eV off on average (7% of the gap). That missed our marks, but beat predicting no change between like cases. Against 24 measured levels of transition metals placed likewise, HSE06 was 0.18 eV off on average (13% of the gap). That passed our check. Against 9 measured levels in insulators, which are less surely assigned, HSE06 gave a value for 7, and was 0.54 eV off on average (8% of the insulator's calculated gap), mostly too low. That missed our marks, but beat predicting no change between like cases. Against 36 measured valence offsets at insulators, HSE06 was 0.73 eV off on average (36% of their size), mostly too low. That missed our marks, but beat predicting no change between like cases. HSE06's isotropic hyperfine couplings were a median of 22% from 9 measured ones. That missed our marks, but beat predicting no change between like cases. This stack's HSE06 barrier for electrons from the valence edge of InP into amorphous Al₂O₃, as a mean over its interfaces, is 0.16 eV (4%) over the median of 2 laboratories' measurements, which span 0.6 eV. A 4×4 k-mesh moved r²SCAN's formation energies of seven defects by up to 0.03 eV (about 1%) in a stack on Si that is 12 Å wide, and a Si vacancy's by 0.18 eV (about 5%) in one of 11 Å. The search for forms had one round unless the method says two, and it can miss a lower one, above all in a glass. After one round, a harder search put some charge over 0.1 eV lower in r²SCAN in 18 of 70 random defects, by 0.55 eV on average (19% of those formation energies) and up to 1.3. After two, a third round did so in 8 of 50 others, by 0.47 eV on average (23% of those formation energies) and up to 1.0. A state with fewer than two unpaired electrons had our DFT code's light search for lower electronic states, and its standard one lowered none of 180 such states. In 139 defects, VASP's r²SCAN levels on the same structures differed by 0.02 eV on average (0.8% of the first layer's HSE06 gap).", "notes": ["No vacancy was annealed. An ionic glass can close up around an ionised one, so charge +2 may reach lower forms, which would raise its levels. In two bulk cells of amorphous IGZO, anneals gained 0.5 to 0.9 eV, though much of that may have been the glass's own ageing.", "The defect may have further levels in its own layer's wider gap, since a charge whose orbital lies in the bands of InP can't be kept on it here.", "In the cell of twice the area, the stack rearranged far from the defect in charge +2, so that gives no check."], "conventions": "Edges, levels and orbitals count from each functional's own valence edge of InP, where that layer comes nearest to the defect. A formation energy has the Fermi level there, and exchanges atoms with O₂ molecules. Atoms keep their numbers in the clean stack. The near atoms' places count from the defect's centre, with z across the layers. Each is at its periodic image nearest that, so a bond may cross the cell's edge. An IAO charge is an atom's charge in our DFT code's intrinsic atomic orbitals. A distortion includes any shift of whole layers against each other, which so small a cell can exaggerate.", "the_site_in_the_clean_stack_in_HSE06": {"atoms": [{"atom": "O124", "bonds_angstrom": ["Al 1.726", "Al 1.774", "In 2.123"], "bond_angles_degrees": [92.6, 113.5, 152.7], "iao_charge": -0.9}], "distances_between_its_neighbours_angstrom": [2.83, 2.93, 3.74]}, "band_edges_eV": {"HSE06": {"InP": {"valence": 0.0, "conduction": 1.32}, "amorphous Al₂O₃": {"valence": -1.34, "conduction": 4.1}}, "HISS": {"InP": {"valence": 0.0, "conduction": 1.7}, "amorphous Al₂O₃": {"valence": -1.79, "conduction": 4.71}}, "TASK": {"InP": {"valence": 0.0, "conduction": 1.78}, "amorphous Al₂O₃": {"valence": -0.88, "conduction": 5.24}}, "r²SCAN": {"InP": {"valence": 0.0, "conduction": 1.0}, "amorphous Al₂O₃": {"valence": -0.79, "conduction": 3.58}}, "G₀W₀ from HSE06, in the bulk crystal, on HSE06's scale, with no like correction to the defect's levels": {"known_error": "G₀W₀'s edges aren't shown to be better than the hybrids'. It has no vertex terms or vibrations, its gap of Si is 1.41 eV, or 26% over the 1.12 measured at room temperature, and a start from r²SCAN made seven crystals' gaps 6 to 15% narrower.", "InP": {"valence": -0.57, "conduction": 0.9}}}, "lowest held charges as the Fermi level rises through the gap of InP": {"HSE06": ["+2", "0"], "HISS": ["+2", "0"], "TASK": ["0"], "r²SCAN": ["0"]}, "charge_transition_levels": [{"charges": "+2/+1", "eV": {"HSE06": 0.42, "HISS": 0.72, "TASK": -0.36, "r²SCAN": -0.07}, "against InP": {"in the gap": ["HSE06", "HISS"], "under the valence edge": ["TASK", "r²SCAN"]}, "in_HSE06": {"both_charges_can_be_the_lowest": false, "note": "The two charges differ in their bonds, so the distortion and any relaxation energy include that rebonding, which may have a barrier.", "from the edges of InP, eV": {"over_valence": 0.42, "under_conduction": 0.9}, "from the edges of amorphous Al₂O₃, eV": {"over_valence": 1.76, "under_conduction": 3.68}}}, {"charges": "+2/0", "eV": {"HSE06": 0.22, "HISS": 0.45, "TASK": -0.28, "r²SCAN": -0.13}, "against InP": {"in the gap": ["HSE06", "HISS"], "under the valence edge": ["TASK", "r²SCAN"]}, "in_HSE06": {"both_charges_can_be_the_lowest": true, "note": "The two charges differ in their bonds, so the distortion and any relaxation energy include that rebonding, which may have a barrier.", "from the edges of InP, eV": {"over_valence": 0.22, "under_conduction": 1.1}, "from the edges of amorphous Al₂O₃, eV": {"over_valence": 1.56, "under_conduction": 3.87}}}, {"charges": "+1/0", "eV": {"HSE06": 0.03, "HISS": 0.18, "TASK": -0.19, "r²SCAN": -0.19}, "against InP": {"in the gap": ["HSE06", "HISS"], "under the valence edge": ["TASK", "r²SCAN"]}, "in_HSE06": {"both_charges_can_be_the_lowest": false, "mass_weighted_distortion_angstrom_root_u": 4.4, "note": "The two charges differ in their bonds, so the distortion and any relaxation energy include that rebonding, which may have a barrier.", "from the edges of InP, eV": {"over_valence": 0.03, "under_conduction": 1.3}, "from the edges of amorphous Al₂O₃, eV": {"over_valence": 1.37, "under_conduction": 4.07}, "at the fixed atoms of charge +1": {"vertical_level_eV": 0.79, "relaxation_energy_eV": 0.76}, "eV in a cell of twice the area": -0.06}}], "U = E(q+1) + E(q−1) − 2E(q), in eV, by q": {"+1": {"HSE06": -0.39, "HISS": -0.54, "TASK": 0.17, "r²SCAN": -0.12}}, "charge_states": [{"charge": "+2", "formation_energy_eV": {"HSE06": 4.38, "HISS": 4.27, "r²SCAN": 5.3}, "in_HSE06": {"net_spin_moment_mu_B": 0, "atoms": [{"atom": "Al187", "bonds_angstrom": {"O228": 1.674, "O127": 1.741, "O254": 1.742, "O194": 1.874}, "bond_angles_degrees": [88.1, 88.5, 89.5, 99.4, 132.0, 138.7], "iao_charge": 1.34, "iao_charge_in_the_clean_stack": 1.31}, {"atom": "Al161", "bonds_angstrom": {"O236": 1.734, "O119": 1.738, "O216": 1.843, "O251": 1.857}, "bond_angles_degrees": [90.3, 108.5, 110.3, 110.4, 115.9, 120.4], "iao_charge": 1.32, "iao_charge_in_the_clean_stack": 1.32}, {"atom": "In4", "bonds_angstrom": {"O119": 2.009, "P11": 2.421, "P12": 2.434}, "bond_angles_degrees": [105.8, 106.8, 139.3], "iao_charge": 0.72, "iao_charge_in_the_clean_stack": 0.78}, {"atom": "In1", "bonds_angstrom": {"O119": 2.155, "O251": 2.211, "P9": 2.522, "P16": 2.564}, "bond_angles_degrees": [71.4, 101.4, 105.1, 110.1, 112.9, 140.9], "iao_charge": 0.84, "iao_charge_in_the_clean_stack": 0.93}, {"atom": "O121", "bonds_angstrom": {"Al197": 1.75, "Al258": 1.767}, "bond_angles_degrees": [130.4], "iao_charge": -0.91, "iao_charge_in_the_clean_stack": -0.89}, {"atom": "Al144", "bonds_angstrom": {"O178": 1.708, "O219": 1.711, "O216": 1.746, "O186": 1.788}, "bond_angles_degrees": [92.6, 98.8, 110.6, 113.5, 118.3, 123.9], "iao_charge": 1.33, "iao_charge_in_the_clean_stack": 1.36}, {"atom": "O251", "bonds_angstrom": {"Al213": 1.799, "Al161": 1.857, "In1": 2.211}, "bond_angles_degrees": [91.9, 100.6, 156.7], "iao_charge": -0.87, "iao_charge_in_the_clean_stack": -0.88}, {"atom": "O194", "bonds_angstrom": {"Al218": 1.776, "Al206": 1.801, "Al187": 1.874}, "bond_angles_degrees": [78.4, 114.1, 119.4], "iao_charge": -0.91, "iao_charge_in_the_clean_stack": -0.89}], "distances_across_the_defect_angstrom": {"Al161–In4": 3.46, "Al187–Al161": 4.6, "Al187–In4": 4.71}, "new_bonds_angstrom": {"Al144–O186": 1.79, "Al161–O251": 1.86, "Al187–O194": 1.87}, "broken_bonds_angstrom": {"In1–O121": 2.8, "Al144–O251": 3.12, "O194–Al221": 2.85}, "largest_move_of_a_host_atom_angstrom": {"within 5 Å": 1.32, "beyond": 0.29}, "included_correction_for_periodic_images_eV": 0.16, "near_atoms_angstrom": {"In4": [-0.99, 0.27, 2.05], "Al187": [1.52, -1.11, -1.68], "O254": [-0.05, -1.84, -1.82], "O119": [-2.09, 1.39, 0.79], "Al161": [-2.08, 1.66, -0.92], "O216": [-2.17, 0.15, -1.97], "O228": [2.24, 0.38, -1.92], "O236": [-0.66, 2.58, -1.32], "O127": [2.05, -2.53, -0.83], "Al172": [-1.41, -1.34, -2.77], "P12": [0.75, 1.73, 2.94], "O125": [2.31, 2.73, -0.64], "Al190": [1.17, 2.8, -2.09], "P11": [-2.45, -1.51, 2.8], "In5": [2.24, 3.05, 1.43], "Al206": [1.22, -3.3, -2.41], "O194": [1.99, -1.93, -3.3], "Al221": [3.9, -0.05, -2.34], "O251": [-3.74, 2.48, -0.82], "Al144": [-3.55, 0.29, -3.03], "In1": [-3.43, 3.0, 1.31], "Al258": [-1.17, 4.4, -1.78], "Al218": [1.17, -1.25, -4.72], "O186": [-3.09, -0.93, -4.25], "O121": [-2.34, 4.81, -0.53], "O219": [-3.9, 1.83, -3.7], "O178": [-5.17, 0.06, -2.53], "P9": [-2.23, 4.68, 2.76], "P16": [-5.07, 1.82, 2.88], "Al213": [-5.03, 3.64, -1.26], "Al197": [-3.59, -5.78, -0.5]}}, "higher_forms_without_the_electronic_search": {"r²SCAN": [{"eV_higher": 0.55, "net_spin_moment_mu_B": 0, "new_bonds_angstrom": {"In1–O126": 2.41, "O121–Al161": 1.84, "Al161–O251": 1.8, "Al187–O194": 1.93}, "broken_bonds_angstrom": {"In1–O121": 3.18, "In1–O251": 3.15, "In3–O118": 3.16, "Al161–O216": 3.02, "O194–Al221": 2.58}}]}}, {"charge": "+1", "formation_energy_eV": {"HSE06": 4.8, "HISS": 4.99, "r²SCAN": 5.24}, "in_HSE06": {"net_spin_moment_mu_B": 1, "atoms": [{"atom": "Al187", "bonds_angstrom": {"O228": 1.707, "O254": 1.754, "O127": 1.761}, "bond_angles_degrees": [86.4, 111.4, 112.0], "iao_charge": 1.14, "iao_charge_in_the_clean_stack": 1.31}, {"atom": "Al161", "bonds_angstrom": {"O119": 1.738, "O236": 1.741, "O251": 1.854, "O216": 1.857}, "bond_angles_degrees": [90.9, 108.3, 111.0, 111.0, 112.6, 121.5], "iao_charge": 1.31, "iao_charge_in_the_clean_stack": 1.32}, {"atom": "In4", "bonds_angstrom": {"O119": 2.048, "P12": 2.508, "P11": 2.512}, "bond_angles_degrees": [96.7, 99.5, 122.0], "iao_charge": 0.51, "iao_charge_in_the_clean_stack": 0.78}, {"atom": "In1", "bonds_angstrom": {"O119": 2.126, "O251": 2.193, "P9": 2.528, "P16": 2.544}, "bond_angles_degrees": [72.7, 105.8, 106.3, 109.8, 113.5, 138.2], "iao_charge": 0.84, "iao_charge_in_the_clean_stack": 0.93}, {"atom": "O121", "bonds_angstrom": {"Al197": 1.747, "Al258": 1.769, "In2": 2.448}, "bond_angles_degrees": [88.0, 103.6, 130.6], "iao_charge": -0.91, "iao_charge_in_the_clean_stack": -0.89}, {"atom": "Al144", "bonds_angstrom": {"O219": 1.699, "O178": 1.716, "O216": 1.758, "O186": 1.796}, "bond_angles_degrees": [93.2, 98.3, 111.4, 113.6, 115.0, 126.1], "iao_charge": 1.33, "iao_charge_in_the_clean_stack": 1.36}, {"atom": "O251", "bonds_angstrom": {"Al213": 1.8, "Al161": 1.854, "In1": 2.193}, "bond_angles_degrees": [91.4, 104.5, 154.5], "iao_charge": -0.87, "iao_charge_in_the_clean_stack": -0.88}, {"atom": "Al172", "bonds_angstrom": {"O254": 1.738, "O183": 1.782, "O214": 1.822, "O216": 1.844}, "bond_angles_degrees": [95.5, 98.2, 108.2, 109.8, 118.3, 122.9], "iao_charge": 1.37, "iao_charge_in_the_clean_stack": 1.36}], "distances_across_the_defect_angstrom": {"Al187–In4": 3.1, "Al161–In4": 3.3, "Al187–Al161": 4.05}, "new_bonds_angstrom": {"In2–O121": 2.45, "Al144–O186": 1.8, "Al161–O251": 1.85}, "broken_bonds_angstrom": {"In1–O121": 2.9, "Al144–O251": 3.13, "Al172–O186": 2.31}, "largest_move_of_a_host_atom_angstrom": {"within 5 Å": 1.29, "beyond": 0.25}, "hirshfeld_spins": {"Al187": 0.28, "In4": 0.27, "P12": 0.1, "P11": 0.07}, "hyperfine_couplings_MHz": [{"atom": "In4", "isotope": "In-115", "isotropic": 141.6, "principal_values": [28.1, 31.1, 365.6]}, {"atom": "Al187", "isotope": "Al-27", "isotropic": 252.4, "principal_values": [229.6, 230.1, 297.5]}, {"atom": "P12", "isotope": "P-31", "isotropic": 30.6, "principal_values": [-16.0, -13.5, 121.2]}, {"atom": "P11", "isotope": "P-31", "isotropic": 9.4, "principal_values": [-22.5, -19.5, 70.2]}], "localised_orbitals": [{"eV": 0.63, "spin": "down", "filling": 0.0, "share_on_the_near_atoms": 0.82, "largest_shares": {"In4": 0.28, "Al187": 0.22, "P12": 0.11, "P11": 0.08}}], "included_correction_for_periodic_images_eV": 0.02, "near_atoms_angstrom": {"Al187": [1.06, -0.82, -0.87], "In4": [-0.67, 0.09, 1.54], "O254": [-0.03, -1.83, -1.8], "O119": [-2.03, 1.41, 0.75], "O228": [1.87, 0.33, -1.84], "Al161": [-2.1, 1.71, -0.96], "O216": [-2.19, 0.14, -1.95], "O236": [-0.7, 2.65, -1.4], "O127": [2.04, -2.27, -0.65], "Al172": [-1.41, -1.33, -2.74], "P12": [0.74, 1.69, 2.85], "O125": [2.26, 2.72, -0.67], "Al190": [1.12, 2.84, -2.13], "P11": [-2.34, -1.43, 2.64], "Al206": [1.37, -3.0, -2.31], "In5": [2.29, 3.01, 1.39], "Al221": [3.43, -0.46, -2.4], "O214": [-0.52, -0.77, -4.23], "O183": [-2.26, -2.89, -2.64], "O251": [-3.77, 2.49, -0.78], "In1": [-3.42, 2.91, 1.34], "Al144": [-3.61, 0.26, -2.99], "Al258": [-1.16, 4.49, -1.82], "O186": [-3.11, -0.92, -4.25], "O121": [-2.35, 4.84, -0.56], "O219": [-3.92, 1.82, -3.6], "In2": [-1.12, -5.59, 1.03], "O178": [-5.24, 0.02, -2.51], "P9": [-2.24, 4.66, 2.73], "P16": [-5.08, 1.79, 2.89], "Al213": [-5.1, 3.61, -1.26], "Al197": [-3.64, -5.8, -0.51]}}, "change of HSE06's formation energy in a cell of twice the area, eV": 0.0, "higher_forms_without_the_electronic_search": {"r²SCAN": [{"eV_higher": 0.41, "net_spin_moment_mu_B": 1, "new_bonds_angstrom": {"O121–Al161": 1.82, "Al161–O251": 1.81}, "broken_bonds_angstrom": {"In1–O121": 3.28, "In1–O251": 3.11, "In3–O118": 2.9, "Al161–O216": 3.04}}, {"eV_higher": 0.68, "net_spin_moment_mu_B": 1}]}}, {"charge": "0", "formation_energy_eV": {"HSE06": 4.83, "HISS": 5.18, "r²SCAN": 5.05}, "in_HSE06": {"net_spin_moment_mu_B": 0, "atoms": [{"atom": "Al187", "bonds_angstrom": {"O228": 1.74, "O254": 1.792, "O127": 1.8, "In4": 2.714}, "bond_angles_degrees": [83.7, 105.9, 106.6, 108.0, 121.1, 123.4], "iao_charge": 0.99, "iao_charge_in_the_clean_stack": 1.31}, {"atom": "Al161", "bonds_angstrom": {"O119": 1.731, "O236": 1.742, "O251": 1.86, "O216": 1.867}, "bond_angles_degrees": [91.6, 108.6, 110.6, 111.2, 113.0, 120.5], "iao_charge": 1.31, "iao_charge_in_the_clean_stack": 1.32}, {"atom": "In4", "bonds_angstrom": {"O119": 2.106, "P12": 2.567, "P11": 2.595, "Al187": 2.714}, "bond_angles_degrees": [88.0, 93.0, 109.2, 114.2, 114.7, 128.7], "iao_charge": 0.36, "iao_charge_in_the_clean_stack": 0.78}, {"atom": "In1", "bonds_angstrom": {"O119": 2.097, "O251": 2.21, "P9": 2.536, "P16": 2.543}, "bond_angles_degrees": [73.4, 105.3, 108.5, 111.8, 113.6, 136.8], "iao_charge": 0.84, "iao_charge_in_the_clean_stack": 0.93}, {"atom": "O121", "bonds_angstrom": {"Al197": 1.744, "Al258": 1.765, "In2": 2.467}, "bond_angles_degrees": [87.6, 103.7, 131.6], "iao_charge": -0.92, "iao_charge_in_the_clean_stack": -0.89}, {"atom": "Al144", "bonds_angstrom": {"O219": 1.701, "O178": 1.717, "O216": 1.755, "O186": 1.799}, "bond_angles_degrees": [92.9, 99.0, 111.1, 112.8, 115.2, 126.4], "iao_charge": 1.33, "iao_charge_in_the_clean_stack": 1.36}, {"atom": "O251", "bonds_angstrom": {"Al213": 1.8, "Al161": 1.86, "In1": 2.21}, "bond_angles_degrees": [90.0, 105.5, 155.2], "iao_charge": -0.87, "iao_charge_in_the_clean_stack": -0.88}, {"atom": "Al172", "bonds_angstrom": {"O254": 1.723, "O183": 1.784, "O214": 1.826, "O216": 1.841}, "bond_angles_degrees": [96.2, 97.9, 107.8, 113.0, 117.3, 122.0], "iao_charge": 1.38, "iao_charge_in_the_clean_stack": 1.36}], "distances_across_the_defect_angstrom": {"Al187–In4": 2.71, "Al161–In4": 3.2, "Al187–Al161": 3.99}, "new_bonds_angstrom": {"In2–O121": 2.47, "In4–Al187": 2.71, "Al144–O186": 1.8, "Al161–O251": 1.86}, "broken_bonds_angstrom": {"In1–O121": 2.94, "Al144–O251": 3.15, "Al172–O186": 2.37}, "largest_move_of_a_host_atom_angstrom": {"within 5 Å": 1.31, "beyond": 0.26}, "included_correction_for_periodic_images_eV": -0.06, "near_atoms_angstrom": {"In4": [-0.5, 0.01, 1.27], "Al187": [1.02, -0.81, -0.82], "O119": [-2.01, 1.38, 0.75], "O254": [0.02, -1.87, -1.86], "O228": [1.85, 0.29, -1.89], "Al161": [-2.09, 1.69, -0.95], "O216": [-2.18, 0.13, -1.97], "O236": [-0.7, 2.64, -1.4], "O127": [2.08, -2.26, -0.7], "Al172": [-1.37, -1.34, -2.73], "P12": [0.66, 1.67, 2.85], "O125": [2.26, 2.7, -0.66], "Al190": [1.12, 2.81, -2.11], "P11": [-2.29, -1.33, 2.6], "In5": [2.26, 2.96, 1.43], "Al206": [1.41, -2.99, -2.31], "Al221": [3.42, -0.47, -2.38], "O214": [-0.52, -0.79, -4.25], "O183": [-2.25, -2.89, -2.65], "O251": [-3.77, 2.48, -0.78], "In1": [-3.37, 2.86, 1.36], "Al144": [-3.6, 0.25, -2.99], "Al258": [-1.16, 4.48, -1.81], "O186": [-3.12, -0.93, -4.27], "O121": [-2.35, 4.84, -0.56], "O219": [-3.91, 1.8, -3.61], "In2": [-1.11, -5.59, 1.05], "O178": [-5.23, 0.02, -2.51], "P9": [-2.25, 4.66, 2.74], "P16": [-5.08, 1.79, 2.92], "Al213": [-5.09, 3.61, -1.23], "Al197": [-3.63, -5.79, -0.49]}}, "change of HSE06's formation energy in a cell of twice the area, eV": -0.09, "higher_forms_without_the_electronic_search": {"r²SCAN": [{"eV_higher": 0.36, "net_spin_moment_mu_B": 0, "new_bonds_angstrom": {"In4–Al187": 2.93}}, {"eV_higher": 0.44, "net_spin_moment_mu_B": 0, "new_bonds_angstrom": {"In4–Al187": 2.71, "O121–Al161": 1.83, "Al161–O251": 1.81}, "broken_bonds_angstrom": {"In1–O121": 3.37, "In1–O251": 3.18, "In3–O118": 2.93, "Al161–O216": 3.05}}]}}], "to_add_to_HSE06's_formation_energies_eV": {"with O from amorphous Al₂O₃ that is in equilibrium with the element Al": -5.0}, "charges_tried_and_not_held": {"r²SCAN": {"−1": "an electron lay in the stack's own empty states, wholly or in part"}}, "agreement_of_the_functionals": {"formation_energies_of_one_sign": "3 of 3"}, "run_times": ["r²SCAN relaxation in our DFT code, 24 runs (261 to 262 atoms): 101 to 1,368 s each on 16 vCPUs (AMD EPYC, AMD EPYC 9755, Intel Xeon, Intel Xeon 6975P-C).", "search of the defect's forms with the learned potential PET-MAD, 2 runs (261 atoms): 253 to 282 s each on 16 vCPUs (AMD EPYC).", "r²SCAN single point with a search for lower states in our DFT code, 4 runs (261 to 262 atoms): 168 to 377 s each on 16 vCPUs (AMD EPYC, Intel Xeon, Intel Xeon 6975P-C).", "r²SCAN rough single points on the proposed forms in our DFT code, 5 runs (261 atoms): 38 to 348 s each on 16 vCPUs (AMD EPYC, AMD EPYC 9755, Intel Xeon, Intel Xeon 6975P-C).", "relaxations with a learned potential, and not DFT, 6 runs (261 atoms): 9 to 16 s each on one shared H100.", "HSE06 relaxation in our DFT code, 4 runs (261 to 262 atoms): 233 to 1,050 s each on 32 vCPUs (AMD EPYC, AMD EPYC 9755).", "HSE06 single point with a search for lower states in our DFT code (262 atoms): 54 s on one H200.", "HSE06 single point with a search for lower states in our DFT code, 4 runs (261 atoms): 952 to 1,685 s each on 32 vCPUs (AMD EPYC, AMD EPYC 9755, Intel Xeon).", "HISS single point with a search for lower states in our DFT code, 3 runs (261 atoms): 830 to 1,814 s each on 32 vCPUs (AMD EPYC, Intel Xeon).", "HISS single point with a search for lower states in our DFT code (262 atoms): 61 s on one H200.", "TASK single point with a search for lower states in our DFT code, 4 runs (261 to 262 atoms): 163 to 1,022 s each on 16 vCPUs (AMD EPYC, Intel Xeon).", "HSE06 relaxation in our DFT code (524 atoms): 54 s on one H200.", "HSE06 relaxation in our DFT code, 3 runs (523 atoms): 59 to 112 s each on one H100."]}